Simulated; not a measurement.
{"formula": "NiAu2Bi4", "space_group": "R-3m", "property": "electric field gradients and quadrupole couplings", "method": {"name": "r²SCAN+rVV10", "program": "our DFT code", "known_error": "These runs use's own PAW data, which differ from the ground state's."}, "notes": ["Spin–orbit coupling is left out, which can move the gradients at and beside Au and Bi. In our tests it moved some heavy elements' by next to nothing, and Bi's in Bi₂Se₃ by over half."], "caution": "Some of these results are doubtful; see the notes after them.", "values": {"sites": {"Ni": {"Vzz_1e21_V_per_m2": -1.21, "asymmetry": 0.0, "isotope": "61Ni", "quadrupole_coupling_size_MHz": 4.76, "highest_NQR_line_MHz": 2.38}, "Au": {"Vzz_1e21_V_per_m2": -6.92, "asymmetry": 0.0, "isotope": "197Au", "quadrupole_coupling_size_MHz": 91.6, "highest_NQR_line_MHz": 45.8}, "Bi1": {"Vzz_1e21_V_per_m2": -8.69, "asymmetry": 0.0, "Vzz_axis": "along c", "isotope": "209Bi", "quadrupole_coupling_size_MHz": 88.7, "highest_NQR_line_MHz": 14.8}, "Bi2": {"Vzz_1e21_V_per_m2": 16.1, "asymmetry": 0.0, "Vzz_axis": "along c", "isotope": "209Bi", "quadrupole_coupling_size_MHz": 164, "highest_NQR_line_MHz": 27.4}}}, "structure": {"cell": {"a": 4.196, "c": 34.09}, "sites": [["Ni", "3a", 0, 0, 0], ["Au", "6c", 0, 0, 0.0836], ["Bi", "6c", 0, 0, 0.2036], ["Bi", "6c", 0, 0, 0.3692]], "relaxed_in": "r²SCAN+rVV10", "starting_structure": "a calculated one from the Alexandria database"}, "ground_state": {"method": "r²SCAN+rVV10", "program": "our DFT code", "energy_above_hull_meV_per_atom": 52, "magnetic_order": "none"}, "notes_on_the_results": {"notes": ["The gradients are for atoms at rest. Vzz is the tensor's principal value of largest size. A coupling is the size of eQVzz/h, for the isotope's tabulated quadrupole moment Q (Stone, IAEA, INDC(NDS)-0833, 2021, and for Bi arXiv:2503.19488). A site's number counts its element's sites in the structure's order.", "At Bi1, a coarser mesh of k-points changes the gradient by 9%.", "By Löwdin's projections in our DFT code, Bi1's p orbital along the axis of Vzz holds 1.08 electrons, and the two across it 1.06 each on average; Bi2's p orbital along the axis of Vzz holds 1.07 electrons, and the two across it 1.14 each on average. These counts move charge from anions to cations, so they compare only between sites with like neighbours, and to about 0.03 electron. In our tests an imbalance of under 0.2 electron followed the gradient poorly.", "The gradient at Au is less sure than the known error says. Those of linear gold(I) were 11 to 38% too small, and those of square-planar gold(III) up to 1.9 mm/s off, most of all where the measured one is near zero.", "The gradient at Ni is less sure than the known error says. In our repeats of gradients over 0.3 × 10²¹ V/m² that passed our other checks, our DFT code's and VASP's sizes differed by over a quarter at 17 of 48 sites of Ni, against 4% of the sites of most other elements.", "At Ni and Au, a coarser mesh of k-points may change the gradient by up to a quarter, or by 0.04 × 10²¹ V/m² where it is small."]}, "run_times": {"this_property": ["Our DFT code, r²SCAN+rVV10 single point with electric field gradients (7 atoms, 2,700 k-points): 1.9 min on 4 vCPUs (Intel Xeon).", "Our DFT code, r²SCAN+rVV10 single point with electric field gradients on a coarser k-mesh as a check (7 atoms, 1,250 k-points): 60 s on 4 vCPUs (Intel Xeon).", "Our DFT code, r²SCAN+rVV10 single point (7 atoms, 675 k-points): 30 s on 4 vCPUs (AMD EPYC).", "Together these used 13 vCPU-minutes."]}}